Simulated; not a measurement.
{"formula": "Sr9Ni7O21", "space_group": "R-3c", "property": "dielectric response", "method": {"name": "r²SCAN+U (U = 2.4 eV on Ni) finite displacements for the vibrations and the Born charges, by forces and Berry phases, and HSE06 perturbation theory for the electronic permittivity, at 0 K, in its magnetic order", "program": "dft", "known_error": "In our tests of this method on magnetic insulators in which HSE06 gave a value, most of them with a U, the electronic permittivity was typically 5% from the measured one (12 crystals, whose mean errors reached 10%), and the static one typically 7% (15, many measured at room temperature, whose mean errors reached 21%)."}, "notes": ["Perturbation theory here doesn't take r²SCAN with spin, so the electronic permittivity is HSE06's, on the same structure.", "The indices and the reflectance, at normal incidence, hold well below the gap and above the vibrations, and the polarisability is by Clausius and Mossotti's relation. A single permittivity is a mean over directions, and the single index and the reflectance follow from the mean electronic permittivity. The principal indices are listed lowest first, and the birefringence is their spread.", "Tensors have x along a and y in the plane of a and b, and a Born tensor is that of the atom at its site's listed position, with a row for each direction of the field. An element's sites are numbered in the structure's order.", "The listed frequencies are harmonic, at Γ and transverse, with each degenerate set given once. Stability away from Γ wasn't calculated.", "The remaining notes are on the crystal's structure and ground state.", "In our tests on oxides of divalent Mn or Ni, the gap in r²SCAN with a U was mostly too narrow, by up to 1.8 eV.", "r²SCAN+U can choose the wrong magnetic order, or give one to a crystal that really has none."], "caution": "The crystal's structure or ground state is in some doubt; see the notes after the results.", "structure": {"cell": {"a": 9.486, "c": 35.733}, "sites": [["Sr", "18e", 0.3255, 0, 0.25], ["Sr", "36f", 0.0033, 0.3582, 0.3618], ["Ni", "6b", 0, 0, 0], ["Ni", "12c", 0, 0, 0.0683], ["Ni", "12c", 0, 0, 0.1407], ["Ni", "12c", 0, 0, 0.2152], ["O", "18e", 0.8504, 0, 0.25], ["O", "36f", 0.0251, 0.1655, 0.4015], ["O", "36f", 0.0007, 0.1599, 0.3152], ["O", "36f", 0.0191, 0.162, 0.5326]], "relaxed_in": "r²SCAN+U (U = 2.4 eV on Ni)", "starting_structure": "a calculated one from the Materials Project"}, "values": {"static_permittivity": 16.3, "electronic_permittivity": 4.72, "ionic_permittivity": 11.6, "refractive_index": 2.17, "principal_refractive_indices": [2.047, 2.047, 2.405], "birefringence": 0.358, "reflectance_below_the_gap": 0.137, "electronic_polarisability_Å3_per_formula_unit": 61.3, "static_permittivity_tensor": [[12.9, 0, 0], [0, 12.9, 0], [0, 0, 23.0]], "electronic_permittivity_tensor": [[4.19, 0, 0], [0, 4.19, 0], [0, 0, 5.78]], "born_charges_e": [{"site": "Sr1", "mean": 2.62, "tensor": [[2.88, 0, 0], [0, 2.93, 0.52], [0, 0.59, 2.06]]}, {"site": "Sr2", "mean": 2.79, "tensor": [[2.97, 0.14, 0.25], [0.08, 2.87, 0.28], [0.37, 0.3, 2.54]]}, {"site": "Ni1", "mean": 2.17, "tensor": [[1.25, 0.13, 0], [-0.13, 1.25, 0], [0, 0, 4.02]]}, {"site": "Ni2", "mean": 2.25, "tensor": [[1.46, 0.04, 0], [-0.04, 1.46, 0], [0, 0, 3.83]]}, {"site": "Ni3", "mean": 2.34, "tensor": [[1.18, 0.01, 0], [-0.01, 1.18, 0], [0, 0, 4.64]]}, {"site": "Ni4", "mean": 2.15, "tensor": [[1.47, 0.03, 0], [-0.03, 1.47, 0], [0, 0, 3.51]]}, {"site": "O1", "mean": -1.83, "tensor": [[-2.36, 0, 0], [0, -0.92, -0.01], [0, -0.12, -2.2]]}, {"site": "O2", "mean": -1.88, "tensor": [[-1.27, 0.34, -0.21], [0.39, -2.06, 0.32], [-0.41, 0.55, -2.3]]}, {"site": "O3", "mean": -2.03, "tensor": [[-1.64, 0.5, 0.17], [0.38, -2.0, -0.33], [0.39, -0.57, -2.46]]}, {"site": "O4", "mean": -1.89, "tensor": [[-1.22, 0.6, 0.01], [0.44, -2.07, 0.09], [0.15, -0.19, -2.37]]}], "infrared_active_frequencies_cm-1": [74, 79, 89, 101, 103, 112, 115, 119, 122, 124, 144, 146, 158, 161, 171, 178, 185, 190, 190, 200, 208, 210, 216, 222, 222, 239, 316, 328, 333, 347, 347, 355, 382, 398, 405, 411, 429, 431, 433, 446, 463, 466, 479, 488, 518, 543, 555, 560, 589, 589, 595, 603, 623, 647, 670, 673], "permittivity_that_each_adds": [0.25, 0.34, 0.08, 0.02, 0.0, 0.35, 0.04, 0.18, 1.92, 0.07, 0.03, 0.0, 0.06, 0.54, 0.0, 0.89, 0.41, 3.24, 0.31, 0.01, 0.08, 0.01, 0.12, 0.0, 1.11, 0.01, 0.01, 0.0, 0.02, 0.0, 0.01, 0.1, 0.01, 0.01, 0.01, 0.0, 0.04, 0.0, 0.01, 0.0, 0.03, 0.0, 0.02, 0.0, 0.31, 0.23, 0.03, 0.0, 0.09, 0.04, 0.19, 0.06, 0.08, 0.14, 0.02, 0.03], "other_optical_frequencies_cm-1": [39, 72, 91, 95, 101, 102, 105, 107, 109, 115, 116, 118, 120, 127, 129, 132, 132, 137, 147, 150, 151, 154, 163, 164, 165, 177, 182, 182, 187, 189, 199, 203, 207, 209, 210, 223, 228, 236, 263, 263, 266, 278, 282, 284, 289, 294, 330, 330, 333, 338, 350, 374, 377, 392, 393, 397, 412, 422, 428, 437, 441, 444, 445, 454, 472, 473, 486, 501, 518, 522, 534, 556, 560, 570, 572, 584, 588, 607, 609, 610, 622, 630, 641, 642, 646, 650, 663, 675, 679, 696], "highest_polar_longitudinal_frequency_cm-1": 693}, "ground_state": {"method": "r²SCAN+U", "program": "dft", "energy_above_hull_meV_per_atom": 3, "magnetic_order": "antiferromagnetic", "kind_of_order_is_decided_in_this_method": false}, "notes_on_the_results": {"notes": ["Of the 11.6 that the ions add to the mean permittivity, 3.24 comes from the vibration at 190 cm⁻¹ (kinetic energy 40% Sr, 34% O and 27% Ni), 1.92 from that at 122 cm⁻¹ (62% Sr, 23% O and 14% Ni) and 1.11 from that at 222 cm⁻¹ (52% O, 30% Ni and 19% Sr). The lowest vibration that adds 0.1 or more is at 74 cm⁻¹ (39% O, 38% Sr and 22% Ni), and adds 0.25. The polar vibrations' mean frequency, weighted by what each adds and taken over inverse squares, is 154 cm⁻¹.", "The lowest optical vibration's kinetic energy is 44% O, 43% Sr and 14% Ni, and the highest one's 84% O and 15% Ni.", "The structure's symmetry forbids piezoelectricity.", "A comparison in PBEsol, with a U of 6.2 eV on Ni, on the crystal relaxed again, gave no result. This cell's response would need more memory than we allow. That relaxation, and any run in PBEsol with phonons or Berry phases, count in this record's times, but not in its values.", "The remaining notes are on the crystal's structure and ground state.", "The magnetic order is undecided, since the lowest states are too close to rank with confidence."]}, "run_times": {"this_property": ["r²SCAN+U finite-difference Γ-point phonons with their ground state (74 atoms, 25 k-points, spin-polarised): 3.5 h on 16 vCPUs (Intel Xeon).", "r²SCAN+U single point with Berry-phase polarisation, 38 runs (74 atoms, 3×3×3 k-mesh, spin-polarised): 55 s to 8.8 min each on 16 vCPUs, summing to 2.9 h.", "HSE06 single point (74 atoms, 2×2×2 k-mesh, spin-polarised): 5.5 min on 16 vCPUs (Intel Xeon).", "HSE06 DFPT permittivity and Born charges with their ground state (74 atoms, 2×2×2 k-mesh, further k-points of its own for the field's response, spin-polarised): 36 min on 32 vCPUs (Intel Xeon).", "PBEsol+U single point, 2 runs (74 atoms, spin-polarised): 43 s (16 k-points) and 1.7 min (50 k-points) on 16 vCPUs (Intel Xeon).", "PBEsol+U relaxation (74 atoms, 16 k-points, spin-polarised, 8 steps): 75 s on 16 vCPUs (Intel Xeon).", "PBEsol+U single point with band energies, 2 runs (74 atoms, 50 k-points, spin-polarised): 2.4 min (bands at 34 k-points) and 2.6 min (bands at 33 k-points) on 16 vCPUs (Intel Xeon).", "PBEsol+U DFPT Γ-point phonons, permittivity and Born charges with their ground state, out of memory (74 atoms, 36 k-points, spin-polarised): 26 min on 16 vCPUs (Intel Xeon).", "Together these used 132 vCPU-hours."]}}